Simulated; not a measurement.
{"step": "Ni(CH3C(CH2)CH3)Cl* → NiCl* + CH3C(CH2)CH3*", "face": "NiAl(100)", "about": "Part of a network of reactions for the thermal atomic layer deposition of NiAl on itself. The slab was cut from the crystal at rev-vdW-DF2's lattice (a = 2.881 Å), and is 8.6 Å thick, with its lowest 57% of atoms held and Al outermost. In rev-vdW-DF2 its surface energy is 26% above that of the lowest face that was tried, (110), at chemical potentials midway between those of the film's equilibria with its two neighbouring solids. In rev-vdW-DF2's tests of this slab with Cl, CO and an adatom, a finer k-mesh than the energies' moved an energy of adsorption by up to 0.02 eV (1.4%), a wider cell (where the site was the same) by 0.007 eV (0.4%), and more held layers by 0.03 eV (1.9%), where the percentages are of those energies' mean size.", "method": "Plane-wave PAW DFT in our DFT code. rev-vdW-DF2 made the structures and vibrations, from starts that learned potentials proposed, and r²SCAN+rVV10, optB88-vdW and RPBE are single points on those structures. optB88-vdW is close kin to rev-vdW-DF2, so their agreement shows little, and RPBE has no dispersion, so it binds large fragments too weakly. A star marks what is adsorbed. Each fragment is alone in its cell on a clean face, where a film that grows is crowded and rough. Energies are electronic, with no zero-point energy unless they say so. The slab is Al48Ni36, with its lowest 48 atoms held, in a cell of 1.00 nm² by 27.5 Å, with a dipole correction. Its k-mesh is 2×2 shifted for structures and 3×3 shifted for energies, which are extrapolated from a Gaussian smearing of 0.2 eV. Each energy had a search for lower electronic states. rev-vdW-DF2's also tested for a magnet, and the other methods have spin only where it found one. Wavenumbers are with the slab held still, so by the reduced mass the stretch of a bond to one of its atoms is too low, by up to about half where that atom is much the lighter. Reactants and products are each at their lowest found, and apart, from runs that aren't among those timed here. Atoms count as bonded within 1.22 times the sum of their covalent radii plus 0.1 Å, and hollows of different stacking aren't told apart.", "search": "The learned potential PET-MAD began 32 scans, and refined the lowest, which it also tried at 24 other places. Another learned potential climbed from 32 copies of the lowest tops. A second search began from a low pose of Ni(CH3C(CH2)CH3)Cl* that DFT had relaxed. DFT tried 3 of the lowest paths, and a lower one may exist. Moves between sites and conformers are taken to be faster than the step. One calculator jumped between all these structures, which is the likely cause of any warning on its trajectory's energy.", "known_errors": ["Against 15 barriers of small molecules on Ru, Rh, Ir and NiAl, derived from measurements (three are those of functionals that match molecular beams, one of them RPBE), the mean absolute error was 0.41 eV (46% of the mean size) in rev-vdW-DF2, 0.50 (55%) in r²SCAN+rVV10, 0.35 (39%) in optB88-vdW and 0.16 (18%) in RPBE. On average rev-vdW-DF2 put the 7 from the gas 0.56 eV (77%) too low, the 5 splittings on the surface 0.29 eV (31%) too low and the 3 recombinations 0.28 eV (22%) too high. In rev-vdW-DF2, 29 differences between them of over 0.2 eV (0.87 on average) were 58% off, and 86% had the right sign. So rev-vdW-DF2 missed our pass mark (0.2 eV and 25%, with differences under 50% off and 85% right in sign). RPBE met it. Trends between faces are barely tested. No measured case had a halogen, a precursor or a large ligand, or was on Mo or a silicide.", "In all 26 whole reactions that were checked against tabulated enthalpies (of metal halides, carbonyls and RuO₄), all four methods put the way from the gaseous precursor to the film too far uphill, by a mean 1.6 to 1.9 eV a molecule (47% to 57% of the mean size). Their spread doesn't show this error, and how it's shared among the steps is unknown.", "A random 162 steps were searched again on PET-MAD alone, about three times as hard and from another seed. In rev-vdW-DF2 its top was over 0.1 eV lower (about 14% of a typical barrier) in 24, and that much higher in 11. Only 10 of the lower ones were converged saddles that lead to the products, and those were at most 0.5 eV lower.", "As a test of the program alone, VASP made r²SCAN+rVV10 single points on the same structures for 1099 steps of smaller fragments without spin. Its barriers differed from our DFT code's by a mean 0.004 eV (0.6% of their mean size), and by at most 0.03."], "outcome": "The top is a saddle that was converged on DFT's forces, with a negative curvature along its mode. DFT relaxations from its two sides gave the structures before and after it. Those could stop at 0.05 eV/Å, so either may be a shelf and no true minimum. The Ni–C distance is already 2.37 Å in the minimum before this saddle, as such a bond is stretched in the reactant too.", "top_above_the_reactants_eV": {"rev-vdW-DF2": 0.61, "r²SCAN+rVV10": 0.64, "optB88-vdW": 0.61, "RPBE": 0.64, "range": "0.03 eV, 5% of their mean size (0.03 eV without RPBE)"}, "reaction_energy_eV": {"rev-vdW-DF2": -0.22, "r²SCAN+rVV10": -0.11, "optB88-vdW": -0.26, "RPBE": -0.37, "range": "0.26 eV, 108% of their mean size (0.15 eV without RPBE)", "signs": "agree"}, "rates": {"about": "By transition-state theory, at kT/h over the highest in free energy of the top and the two sides, with no tunnelling, diffusion or count of equivalent paths. Where two fragments meet, a constant is per site, and is to be multiplied by both coverages. The adsorbate's atoms vibrate harmonically on a rigid slab, with imaginary modes and those under 50 cm⁻¹ raised to that, which understates the entropy of what is loosely bound.", "°C": [200, 300, 400], "forward": {"rev-vdW-DF2_zero_point_change_to_the_top_eV": -0.04, "rev-vdW-DF2_prefactor_over_the_top_at_300_°C_per_s": "7.9e+12", "log10_rate_constant_per_s": {"rev-vdW-DF2": [6.8, 7.9, 8.7], "r²SCAN+rVV10": [6.4, 7.6, 8.4], "optB88-vdW": [6.7, 7.9, 8.6], "RPBE": [6.5, 7.7, 8.5], "range": [0.4, 0.3, 0.3], "range_without_RPBE": [0.4, 0.3, 0.3]}}, "backward": {"rev-vdW-DF2_zero_point_change_to_the_top_eV": -0.05, "rev-vdW-DF2_prefactor_over_the_top_at_300_°C_per_s": "3.2e+12", "log10_rate_constant_per_s": {"rev-vdW-DF2": [4.2, 5.7, 6.7], "r²SCAN+rVV10": [5.0, 6.4, 7.3], "optB88-vdW": [3.7, 5.3, 6.4], "RPBE": [2.2, 4.0, 5.3], "range": [2.8, 2.4, 2.0], "range_without_RPBE": [1.3, 1.1, 0.9]}}}, "in_rev-vdW-DF2": {"apart": {"Ni(CH3C(CH2)CH3)Cl*": "Ni to 4 Al and 1 Ni; C to 1 Al (×2); Cl to 1 Al", "NiCl*": "Ni to 4 Al and 1 Ni; Cl to 1 Al", "CH3C(CH2)CH3*": "C to 1 Al (×2)"}, "along_the_path": {"before": {"eV_against_the_top_on_the_structures_mesh": -0.61, "parting_Ni1–C2_Å": 2.37, "bonded": "Ni to 4 Al and 1 Ni; C to 1 Al (×2); Cl to 1 Al"}, "top": {"eV_against_the_top_on_the_structures_mesh": 0.0, "parting_Ni1–C2_Å": 3.56, "bonded": "Ni to 4 Al and 1 Ni; C to 2 Al; C to 1 Al; Cl to 1 Al"}, "after": {"eV_against_the_top_on_the_structures_mesh": -0.04, "parting_Ni1–C2_Å": 3.75, "bonded": "Ni to 4 Al and 1 Ni; C to 1 Al (×2); Cl to 1 Al"}}, "at_the_top": {"bonds_to_the_slab_Å": {"Ni1–Al(s)": [2.34, 2.36, 2.42, 2.46], "Ni1–Ni(s)": [2.73], "C2–Al(s)": [2.21, 2.33], "C5–Al(s)": [2.11], "Cl14–Al(s)": [2.36]}, "own_bonds_Å": {"C2–C5": 1.56, "C5–C6": 1.54, "C5–C10": 1.53, "Ni1–Cl14": 2.25}, "bader_charge_e": -3.49, "bader_charges_e": {"Ni1": -1.29, "C2": -0.83, "C5": -0.53, "C6": 0.01, "C10": 0.01, "Cl14": -0.73}, "work_function_eV": {"clean": 4.22, "with_it": 4.12}, "d_band_centre_of_the_bonded_atoms_when_clean_eV": -1.98, "largest_move_of_a_slab_atom_Å": 0.25, "wavenumbers_cm-1": "115i 72 94 116 125 148 152 157 176 211 221 278 286 288 327 397 427 526 767 884 923 952 979 1026 1092 1125 1154 1332 1341 1360 1375 1425 1430 1439 2730 2825 2852 2878 2882 2936 2964 2979", "structure_Å": "Ni1 0.00 0.00 1.26; C2 -3.31 -1.22 1.77; H3 -2.30 -1.07 2.21; H4 -3.67 -2.05 2.42; C5 -4.18 0.07 1.99; C6 -3.48 1.00 2.98; H7 -2.48 1.31 2.62; H8 -4.06 1.92 3.15; H9 -3.34 0.51 3.96; C10 -5.52 -0.34 2.60; H11 -5.37 -0.81 3.60; H12 -6.22 0.51 2.71; H13 -6.07 -1.12 2.02; Cl14 0.34 -1.91 2.40; Ni(s) -0.06 -0.08 -1.46; Al(s) 0.34 -2.07 0.05; Al(s) -0.47 1.95 0.05; Al(s) 1.92 0.47 -0.03; Al(s) -2.05 -0.46 -0.03; Al(s) -3.59 -2.58 0.06; Al(s) -4.46 1.05 0.14"}}, "doubts": ["Some of these results are doubtful; see the notes after them."], "notes_on_the_results": {"doubts": ["Ni(CH3C(CH2)CH3)Cl* is 0.15 eV higher in rev-vdW-DF2 in the lowest pose found with no bond past the usual limit."]}, "run_times": ["a search for a fragment's poses with the learned potential PET-MAD (98 atoms): 1,066 s on 16 vCPUs (Intel Xeon).", "a search for a step's saddles with the learned potential PET-MAD, 2 runs (98 atoms): 1,749 to 2,814 s each on 16 vCPUs (Intel Xeon).", "rev-vdW-DF2 search for a saddle and its ends in our DFT code, with the learned potential PET-MAD choosing the steps, 4 runs (98 atoms): 225 to 2,827 s each on 16 vCPUs (AMD EPYC, Intel Xeon).", "rev-vdW-DF2 relaxation of a slab in our DFT code (84 atoms): 53 s on 16 vCPUs (Intel Xeon).", "rev-vdW-DF2 single point on a slab in our DFT code, with a search for lower electronic states, 3 runs (84 to 98 atoms): 37 to 256 s each on 16 vCPUs (AMD EPYC, Intel Xeon).", "r²SCAN+rVV10 single point on a slab in our DFT code, with a search for lower electronic states, 2 runs (84 to 98 atoms): 130 to 146 s each on 16 vCPUs (AMD EPYC).", "optB88-vdW single point on a slab in our DFT code, with a search for lower electronic states, 2 runs (84 to 98 atoms): 73 to 83 s each on 16 vCPUs (Intel Xeon).", "RPBE single point on a slab in our DFT code, with a search for lower electronic states, 2 runs (84 to 98 atoms): 44 to 47 s each on 16 vCPUs (Intel Xeon).", "searches for saddles and their ends with a learned potential, and not DFT (98 atoms): 24 s on one shared H100.", "rev-vdW-DF2 force constants of an adsorbate by finite differences in our DFT code, 3 runs (98 atoms): 376 to 508 s each on 16 vCPUs (AMD EPYC)."]}